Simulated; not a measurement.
{"formula": "Ba2CoWO6", "space_group": "Fm-3m", "property": "magnetic ground state among collinear orders", "method": {"name": "r²SCAN+U (U = 2.3 eV on Co and 3 eV on W)", "program": "dft", "known_error": "On oxides and halides with a U in our tests, it told rightly whether a magnet has a net moment or is an antiferromagnet in 158 of 184, missed measured ordered moments by 0.3 μB on average, and gave an order to 10 of 11 that really have none."}, "notes": ["The moments are spins alone, and a site's is that within a sphere whose radius is about 0.4 of its atom's shortest bond.", "The values with spin–orbit coupling rest on a further run, with no atom moved and the spins started along c. All the others leave it out.", "In our tests on oxides, the gap in r²SCAN with a U missed measured ones by 0.5 eV on average, and was about as often too wide as too narrow."], "caution": "Some of these results are doubtful; see the notes after them.", "values": {"magnetic_order": "antiferromagnetic", "kind_of_order_is_decided_in_this_method": true, "net_moment_μB_per_formula_unit": 0.0, "site_moments_μB": {"Co": [2.65, -2.65]}, "with_spin_orbit": {"sizes_of_spin_moments_μB": {"Co": 2.65}}, "without_it_on_the_same_k_points": {"sizes_of_spin_moments_μB": {"Co": 2.65}}, "list_of_orders": [{"order": "the ground state's order (spins opposed in half of the Co–Co pairs at 5.75 Å)", "energy_meV_per_magnetic_atom": -7.2}, {"order": "parallel spins", "energy_meV_per_magnetic_atom": 0}, {"order": "spins opposed in 2/3 of the Co–Co pairs at 5.75 Å", "energy_meV_per_magnetic_atom": 0.4}, {"order": "no moments", "energy_meV_per_magnetic_atom": 2433}]}, "measured": ["The measured magnetic order is antiferromagnetic, in a pattern of the second kind (type II), at 4.2 K, by neutron diffraction, on a polycrystal (Cox et al., Journal of Applied Physics, 1967).", "The measured ordered moment of its Co atoms is 2 μB, at 2 K, by neutron diffraction, on a powder (quoted by Hanna et al., arXiv:2408.08680, 2024).", "A real order can be non-collinear, or repeat over a longer distance than any of the few arrangements that are calculated.", "An ordered moment that is measured by neutrons includes the orbital part, and in an antiferromagnet is lowered by zero-point fluctuations of the spins, while a calculated one is the spin within a sphere.", "Measured: saturation moment per atom 0.21 μB (in a saturating field, 1.6 K, pulsed-field magnetization)."], "structure": {"cell": {"a": 8.125}, "sites": [["Ba", "8c", 0.25, 0.25, 0.25], ["Co", "4a", 0, 0, 0], ["W", "4b", 0.5, 0.5, 0.5], ["O", "24e", 0.2627, 0, 0]], "relaxed_in": "r²SCAN+U (U = 2.3 eV on Co and 3 eV on W)", "starting_structure": "a measured one from the Crystallography Open Database"}, "ground_state": {"method": "r²SCAN+U", "program": "dft", "energy_above_hull_meV_per_atom": 0}, "notes_on_the_results": {"notes": ["By their coarse meshes of k-points, the list's energies can be several meV off.", "Spins are opposed in half of the Co–Co pairs at 5.75 Å and in all at 8.13 Å. The spins form alternating (111) layers, 4.7 Å apart.", "This is the lowest state found from four collinear starts. The list's distances and energies, per Co, are from rougher runs with fewer k-points, on the structure relaxed from parallel spins. With the two compared states relaxed and with the full k-points, this state lies 7.3 meV per Co below parallel spins. In the list, the state at +2433 is a metal.", "The electrons with a U may settle in several states, and this is the lowest that a search found in this cell. The orbitals with a U have less symmetry than the starting structure, and the atoms were free to follow. A run that starts from free atoms' orbitals, with high parallel spins, ends instead in a metal. Before DFT's relaxation, which may have begun from a structure that a learned potential had relaxed, that lies 97 meV per atom above the lowest state that a search of the orbitals finds."]}}